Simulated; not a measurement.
{"formula": "Ce3Re2N6", "space_group": "I4/mmm", "property": "magnetic ground state among collinear orders", "method": {"name": "r²SCAN", "program": "dft", "known_error": "On compounds of Ce, Yb and the actinides in our tests, it told rightly whether a magnet has a net moment or is an antiferromagnet in 29 of 41, and gave moments to 30 of 43 that have no magnetic order. Its competing phases and elements may have used any of our builds. Put on one zero, their energies agreed within 0.13 meV per atom in nine of ten, but about one magnetic run in fifty ended in another state."}, "notes": ["The moments are spins alone, and a site's is that within a sphere whose radius is about 0.4 of its atom's shortest bond.", "A label such as Ce1 counts that element's sites, in the structure's order.", "The polarisation is averaged over about 0.1 eV.", "r²SCAN leaves the 4f electron of trivalent Ce at the Fermi level, which can make an insulator a metal. A partly filled 4f shell has several states in r²SCAN, and a calculation can end in one that is up to 0.1 eV per atom above the lowest.", "The moment on Ce is the spin alone, without the orbital moment, which opposes the spin and is usually larger."], "caution": "Some of these results are doubtful; see the notes after them.", "structure": {"cell": {"a": 3.911, "c": 19.125}, "sites": [["Ce", "2a", 0, 0, 0], ["Ce", "4e", 0, 0, 0.1836], ["Re", "4e", 0, 0, 0.409], ["N", "4e", 0, 0, 0.2993], ["N", "8g", 0, 0.5, 0.0875]], "relaxed_in": "r²SCAN", "starting_structure": "a calculated one, made by putting other elements into a structure from the Materials Project or the Crystallography Open Database and relaxing it with the learned potential PET-OMat"}, "values": {"magnetic_order": "ferromagnetic", "kind_of_order_is_decided_in_this_method": true, "net_moment_μB_per_formula_unit": 1.4, "magnetisation_T": 0.11, "site_moments_μB": {"Ce1": 0.39, "Ce2": 0.43}, "spin_polarisation_at_fermi_level_percent": 68, "with_spin_orbit": {"sizes_of_spin_moments_μB": {"Ce": 0.3}, "net_spin_moment_μB_per_formula_unit": 1.0}, "without_it_on_the_same_k_points": {"sizes_of_spin_moments_μB": {"Ce": 0.41}, "net_spin_moment_μB_per_formula_unit": 1.37}, "list_of_orders": [{"order": "parallel spins", "energy_meV_per_magnetic_atom": -11.1}, {"order": "no moments", "energy_meV_per_magnetic_atom": 0}]}, "ground_state": {"method": "r²SCAN", "program": "dft", "energy_above_hull_meV_per_atom": 53}, "notes_on_the_results": {"notes": ["The values with spin–orbit coupling rest on a further run, with no atom moved and the spins started along c. All the others leave it out. A first run with the coupling lost most or all of the spin moments, or their order, so the values with it are from a repeat, which started from larger moments and ended lower in energy.", "By their coarse meshes of k-points, the list's energies can be several meV off.", "The pairs that N bridges at over 140° are Ce–N–Ce at 5.26 Å (177°) and 5.53 Å (167°). DFT often gives a metal weak moments that the real one lacks, so this one's may not be real.", "This is the lowest state found from 11 collinear starts. The list's distances and energies, per Ce, are from rougher runs with fewer k-points, on the structure relaxed from parallel spins. With the two compared states relaxed and with the full k-points, the best other state lies 4.5 meV per Ce higher."]}}